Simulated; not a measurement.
{"formula": "Zn2TeSe", "space_group": "P3m1", "property": "dielectric response", "method": {"name": "r²SCAN perturbation theory for the field, and r²SCAN+rVV10 finite displacements for the vibrations, at 0 K", "program": "dft", "known_error": "In our tests against measurements, in r²SCAN, electronic permittivities of main-group and closed-shell compounds were typically 4% too high (65 crystals), and static ones under 20 were 4% off (85, mostly measured at room temperature)."}, "notes": ["In our tests on crystals that have gaps under 1.5 eV and no Pb or Bi, the electronic permittivity was up to 40% off.", "The indices and the reflectance, at normal incidence, hold well below the gap and above the vibrations, and the polarisability is by Clausius and Mossotti's relation. A single permittivity is a mean over directions, and the single index and the reflectance follow from the mean electronic permittivity. The principal indices are listed lowest first, and the birefringence is their spread.", "Tensors have x along a and y in the plane of a and b, and a Born tensor is that of the atom at its site's listed position, with a row for each direction of the field. An element's sites are numbered in the structure's order.", "The listed frequencies are harmonic, at Γ and transverse, with each degenerate set given once. Stability away from Γ wasn't calculated.", "The static permittivity is for a cell that keeps its shape, so it leaves out any part from a piezoelectric strain.", "The values leave out spin–orbit coupling.", "The remaining notes are on the crystal's structure and ground state.", "Without spin–orbit coupling, a narrow gap in r²SCAN+rVV10 of a compound of Sb, Te, Hg or Tl can be too wide as well as too narrow.", "With spin–orbit coupling a gap in r²SCAN+rVV10 is usually too narrow, so it needn't be nearer the real one than the gap without."], "caution": "Some of these results are doubtful; see the notes after them.", "values": {"static_permittivity": 9.84, "electronic_permittivity": 7.07, "ionic_permittivity": 2.77, "refractive_index": 2.66, "principal_refractive_indices": [2.649, 2.649, 2.68], "birefringence": 0.031, "reflectance_below_the_gap": 0.206, "electronic_polarisability_Å3_per_formula_unit": 16.1, "static_permittivity_tensor": [[9.71, 0, 0], [0, 9.71, 0], [0, 0, 10.1]], "electronic_permittivity_tensor": [[7.02, 0, 0], [0, 7.02, 0], [0, 0, 7.18]], "born_charges_e": [{"site": "Zn1", "mean": 2.09, "tensor": [[2.05, 0, 0], [0, 2.05, 0], [0, 0, 2.18]]}, {"site": "Zn2", "mean": 1.89, "tensor": [[1.84, 0, 0], [0, 1.84, 0], [0, 0, 2.0]]}, {"site": "Te", "mean": -1.82, "tensor": [[-1.76, 0, 0], [0, -1.76, 0], [0, 0, -1.93]]}, {"site": "Se", "mean": -2.17, "tensor": [[-2.13, 0, 0], [0, -2.13, 0], [0, 0, -2.25]]}], "infrared_active_frequencies_cm-1": [46, 157, 180, 183, 194, 214], "permittivity_that_each_adds": [0.0, 0.01, 0.57, 0.73, 1.06, 0.4], "other_optical_frequencies_cm-1": [], "highest_polar_longitudinal_frequency_cm-1": 239}, "structure": {"cell": {"a": 4.139, "c": 6.809}, "sites": [["Zn", "1a", 0, 0, 0], ["Zn", "1b", "1/3", "2/3", 0.4679], ["Te", "1a", 0, 0, 0.613], ["Se", "1b", "1/3", "2/3", 0.1092]], "relaxed_in": "r²SCAN+rVV10", "starting_structure": "a calculated one from the Alexandria database"}, "ground_state": {"method": "r²SCAN+rVV10", "program": "dft", "energy_above_hull_meV_per_atom": 36, "magnetic_order": "none"}, "notes_on_the_results": {"notes": ["The least direct gap is only 1.00 eV in r²SCAN, whose gaps are usually too narrow, so the electronic permittivity and the figures that follow from it may be too large. In our tests r²SCAN's ε∞ was 7% above measurement in GaAs, but 29% in Cu₂O, whose band edge has d states.", "Of the 2.77 that the ions add to the mean permittivity, 1.06 comes from the vibration at 194 cm⁻¹ (kinetic energy 65% Zn and 33% Te), 0.73 from that at 183 cm⁻¹ (50% Zn and 47% Se) and 0.57 from that at 180 cm⁻¹ (64% Zn and 36% Te). The polar vibrations' mean frequency, weighted by what each adds and taken over inverse squares, is 190 cm⁻¹.", "The lowest optical vibration's kinetic energy is 46% Zn, 27% Se and 27% Te, and the highest one's 55% Zn and 45% Se.", "The remaining notes are on the crystal's structure and ground state.", "Another structure of this formula, one from Alexandria in space group I-42d, lies 22 meV per atom below the crystal."]}, "run_times": {"this_property": ["r²SCAN+rVV10 finite-difference Γ-point phonons with their ground state (4 atoms, 288 k-points): 19 s on 16 vCPUs (AMD EPYC).", "r²SCAN DFPT permittivity and Born charges with their ground state (4 atoms, 288 k-points, 972-point k-mesh for the density and further k-points of its own for the field's response): 58 s on 4 vCPUs (AMD EPYC).", "Together these used 8.9 vCPU-minutes."]}}